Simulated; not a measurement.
{"formula": "Cs2PaI6", "space_group": "Fm-3m", "property": "effective masses", "method": {"name": "r²SCAN+rVV10 without spin–orbit coupling or phonons, as the bare bands' conductivity masses, averaged over each edge's carriers at 300 K", "program": "The DFT code and BoltzTraP2 26.3.1"}, "notes": ["The distance to the next band is the least at one k-point, among the states within 0.1 eV of the edge.", "The masses are averaged over magnetic domains.", "The moments are held in their order, which a real crystal may have lost at 300 K. Another order, even of nearly the same energy, can halve or double a heavy mass.", "Values are capped at 50 mₑ. A heavier mass is only rough, and the interpolation's noise can make it far too light.", "In reality an actinide's 5f bands are much changed by spin–orbit coupling and by correlation, which are left out, so the figures for any edge that is made of them are only a rough guide.", "The remaining notes are on the crystal's structure and ground state.", "Few compounds of Pa have been made, so a missing competing phase is likelier than usual.", "A partly filled 5f shell has several states in r²SCAN, and a calculation can end in one that is up to 0.1 eV per atom above the lowest, with another gap and another ranking of the magnetic orders.", "r²SCAN puts the filled 5f levels of protactinium too high and the empty ones too low, so the real gap may be much wider than r²SCAN's, as it was by 1.5 to 2 eV in our tests of three dioxides.", "With spin–orbit coupling a gap in r²SCAN+rVV10 is usually too narrow, so it needn't be nearer the real one than the gap without.", "r²SCAN+rVV10 can choose the wrong magnetic order, or give one to a crystal that really has none."], "caution": "Some of these results are doubtful; see the notes after them.", "values": {"electron_mass_mₑ": 8.2, "electron_density_of_states_mass_mₑ": 11, "effective_density_of_conduction_states_at_300_K_per_cm3": 8.8e+20, "distance_to_the_next_conduction_band_of_its_spin_eV": 0.0, "hole_mass_mₑ": "over 50", "hole_density_of_states_mass_mₑ": 20, "effective_density_of_valence_states_at_300_K_per_cm3": 2.2e+21, "distance_to_the_next_valence_band_of_its_spin_eV": 1.44}, "structure": {"cell": {"a": 11.871}, "sites": [["Cs", "8c", 0.25, 0.25, 0.25], ["Pa", "4a", 0, 0, 0], ["I", "24e", 0.2545, 0, 0]], "relaxed_in": "r²SCAN+rVV10", "starting_structure": "a calculated one from the Open Quantum Materials Database"}, "ground_state": {"method": "r²SCAN+rVV10", "program": "dft", "energy_above_hull_meV_per_atom": 0, "magnetic_order": "antiferromagnetic"}, "notes_on_the_results": {"notes": ["Holes: 11000 mₑ in all directions. Their density-of-states mass, with all bands and valleys, is 19.9 mₑ. At the edge's own wavevector, the next band of its spin lies 1.80 eV lower. Among the states within 0.1 eV of the edge, that vertical distance falls to about 1.44 eV.", "The gap of these bands, 1.14 eV, is well under HSE06's, 3.16, so their edges may be other states than the real ones, or have other shapes.", "The magnetic cell is twice as large as the crystal's primitive cell. That folds the bands, so the next band can be the same one, brought from another wavevector.", "The remaining notes are on the crystal's structure and ground state.", "The crystal's relaxation began in space group I4/mmm with 9 atoms in the primitive cell, and ended within 0.03 Å of the higher symmetry of space group Fm-3m.", "The ground state's moments on protactinium are the spins alone, without the orbital moments that spin–orbit coupling brings. The real moments on protactinium, and their order, may be quite different, or they may vanish.", "The spins lie 8.4 Å or more apart and hardly couple, so they would be paramagnetic at all but the lowest temperatures.", "The ground state's band edges weren't searched for again with spin–orbit coupling, so its gap with that may be too wide."], "on_the_method": {"known_error": "We have no test on magnets or on bands as narrow as its electrons' and holes', whose masses depend strongly on the functional, and whose real carriers often hop as small polarons."}}, "run_times": {"this_property": ["r²SCAN+rVV10 single point with band energies, 6 runs (18 atoms, 64 k-points, spin-polarised): from 12 s (bands at 15 k-points) to 4.0 min (bands at 320 k-points) on 16 vCPUs, summing to 12 min.", "BoltzTraP2, band interpolation and Boltzmann transport (18 atoms, 12 bands, 236 irreducible k-points): 5 s on 4 vCPUs (Intel Xeon).", "Together these used 3.1 vCPU-hours."]}}